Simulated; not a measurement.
{"formula": "C4H6CuO6", "space_group": "P2_1/c", "property": "lattice thermal conductivity", "of": {"temperature_K": 300}, "method": {"name": "the phonons' Boltzmann equation with three-phonon, four-phonon and isotope scattering but none by spins, and wave-like tunnelling between branches, on forces from r²SCAN+rVV10", "program": "The DFT code, phono3py 4.13 and FourPhonon 1.3, with our own scripts for the force constants", "known_error": "In our tests near 300 K, some in PBEsol, crystals that were too anharmonic for this method or had imaginary modes came out at 0.3 to 4 times the measured value."}, "notes": ["The forces are those of the ferromagnetic state that was calculated, at 0 K. Heat that the spins carry is left out, and so is their scattering of phonons. That scattering would lower the lattice's part, above all where the spins are disordered. In our test at 300 K, MnF₂, MnO and MnTe, and NiO and Fe₂O₃ with a U, came out at 0.7 to 1.4 times their measured conductivities, but Cr₂O₃ at 3.4 times.", "An element's sites are numbered in the order in which the structure lists them.", "Wavevectors q are in the reciprocal axes of the conventional cell.", "The remaining notes are on the crystal's structure and ground state.", "r²SCAN binds monovalent Cu in oxides too weakly against divalent Cu and the metal, by about 0.1 eV for each Cu atom in our test against measurement. So it makes Cu₂O unstable against CuO and Cu, though the real one is stable.", "Without a U, the gap in r²SCAN+rVV10 of a compound with moments on an open d shell can be several times too narrow.", "r²SCAN+rVV10 can choose the wrong magnetic order, or give one to a crystal that really has none."], "caution": "Some of these results are doubtful; see the notes after them.", "structure": {"cell": {"a": 5.1, "b": 6.603, "c": 9.568, "beta": 112.81}, "sites": [["Cu", "2a", 0, 0, 0], ["H", "4e", 0.199, -0.0087, 0.4196], ["H", "4e", 0.3284, 0.195, 0.3418], ["H", "4e", 0.459, 0.1964, 0.0821], ["C", "4e", 0.1172, 0.7059, 0.2085], ["C", "4e", 0.184, 0.1543, 0.3971], ["O", "4e", 0.2265, 0.6181, 0.3338], ["O", "4e", 0.2483, 0.66, 0.6651], ["O", "4e", 0.2512, 0.2366, 0.0357]], "relaxed_in": "r²SCAN+rVV10", "starting_structure": "a measured one from the Crystallography Open Database"}, "values": {"conductivity_W_per_m_K": null}, "ground_state": {"method": "r²SCAN+rVV10", "program": "dft", "energy_above_hull_meV_per_atom": 152, "magnetic_order": "ferromagnetic", "kind_of_order_is_decided_in_this_method": false}, "notes_on_the_results": {"notes": ["The conductivity isn't settled, since the calculation gives its phonons a mean width of 18.7% of their frequencies, counting none as over 100%, which is too wide for the method, whose limit is 8%. That width may be the method's error, since the crystal has stiff bonds, with phonons up to 3081 cm⁻¹, and where such bonds swing, as in a molecular ion, this method can overstate four-phonon scattering. Without four-phonon scattering, whose calculated rates are unsure once they are so high, the mean width would be 2.3%. The fitted force constants give no imaginary phonon.", "Much of the heat would pass by tunnelling between modes, which this method overestimates in a crystal of weakly bound layers, chains or molecules. The solution itself came to 1.68 W/(m K), as a mean over directions. That and the figures below may be far off, and count as no values. In our tests, crystals that were too anharmonic mostly came out at 0.4 to 0.9 times their measured conductivities, but CuI at 4 times. The force constants were fitted to the forces in 70 randomly displaced supercells, with Born charges found by perturbation theory with PBEsol+U, on the crystal as relaxed in that, with a U of 7 eV on Cu.", "By direction, the solution came to 1.73 W/(m K) along a, 1.54 along b and 1.65 along c, and its principal values are 1.54, 1.59 and 1.89. The lowest lies along b. The lowest isn't settled, since much of it is tunnelling between modes, which this method overestimates across weakly bound layers or chains.", "The heat capacity is 2.06 MJ/(m³ K). In displacements as large as classical thermal motion's, the cubic forces are 13% of the harmonic ones. The strongest bonds set that figure, which says little of a loosely held atom. Over all the modes, most of which carry little heat, the phonons' widths are on average 18.7% of their frequencies, and would be 2.3% without four-phonon scattering. Four-phonon collisions make 43% of the scattering of those that carry the heat.", "Half of the heat is carried by phonons below 44 cm⁻¹, and nine tenths below 177, in a spectrum that reaches 3081 and whose widest gap runs from 1663 to 2776. Half is carried by free paths of over 6.6 nm, in modes that hold 0.87% of the heat capacity. Half is carried by phonons that are faster than 2.5 km/s, and half by those that live longer than 2.4 ps. These medians follow whichever modes still carry the heat, so more scattering can raise them.", "By frequency, in steps of 50 cm⁻¹ from zero, the shares of the heat are 55, 31, 3, 2, 0, 0, 1, 0, 0 and 4%, with 3% above 500. By branch, counted from the lowest at each wavevector, the first 6 carry 22, 32, 23, 5, 2 and 1%, and the other 96 together 14%.", "These are the 8 modes with the largest shares of the heat on this mesh of 175 wavevectors, each with its number of equivalent wavevectors, its frequency, speed and lifetime, and their joint share: branch 2 at q = (0, 1/5, 1/5), ×4, 37 cm⁻¹, 4.0 km/s, 4.7 ps, 5.5%; branch 2 at q = (1/7, 1/5, −1/5), ×4, 38 cm⁻¹, 4.4 km/s, 3.6 ps, 5.0%; branch 3 at q = (1/7, 1/5, 0), ×4, 60 cm⁻¹, 4.8 km/s, 2.2 ps, 3.5%; branch 1 at q = (0, 0, 1/5), ×2, 21 cm⁻¹, 2.8 km/s, 15 ps, 3.4%; branch 3 at q = (0, 0, 1/5), ×2, 37 cm⁻¹, 5.4 km/s, 3.4 ps, 3.0%; branch 2 at q = (0, 1/5, 0), ×2, 29 cm⁻¹, 2.7 km/s, 7.2 ps, 2.4%; branch 2 at q = (1/7, 0, 0), ×2, 23 cm⁻¹, 2.2 km/s, 11 ps, 2.4%; branch 3 at q = (1/7, 0, −1/5), ×2, 37 cm⁻¹, 4.2 km/s, 3.1 ps, 2.2%. The modes nearest Γ also stand for the longer waves that the mesh misses, so their shares, and those of the lowest frequencies, depend on the mesh. The four-phonon rates are sampled at random, so the lifetime and share of a mode that is scattered mostly that way can be far off.", "It would be 59% higher without four-phonon scattering, the same with one isotope of each element, and the same by relaxation times. Tunnelling between modes gives 57% of it, or 0.95 W/(m K), which is left out of the shares of the heat above. Our own correction for the longest sound waves, which phono3py's mesh samples poorly, gives 8% of the conductivity. In grains of 100 nm, whose walls scatter every phonon, it is 1.60 W/(m K), or 95% as much. That includes 0.95 W/(m K) of tunnelling, which was calculated again with the walls' scattering added to the modes' widths. Of the heat in those grains, tunnelling aside, half is carried below 49 cm⁻¹ and nine tenths below 198, and the lowest three branches carry 75%. Tunnelling isn't calculated again for the mean values without four-phonon scattering and with one isotope of each element, but is held at 0.95 W/(m K).", "By the fitted force constants, the lowest optical mode at Γ is 78 cm⁻¹, moving the atoms mostly along a, with 60% of its kinetic energy on Cu and 33% on O (16% on O3 and 12% on O1); and the lowest mode of the waves that double the cell, at q = (0, 1/2, 1/2), is 36 cm⁻¹, with 42% of its kinetic energy on Cu, 42% on O (17% on O2 and 16% on O3) and 14% on C. Under 40 cm⁻¹ the fit can be off by tens of cm⁻¹, and can hide a weak instability. A mode can be low because its atoms are heavy, so these shares needn't show which atom is held most loosely.", "At 300 K its phonons are strongly damped. Heat then also shifts their frequencies, which is left out, and can change the value by a third or more. The widths and the four-phonon share may be too high, and the conductivity too low, since the crystal has stiff bonds, with phonons up to 3081 cm⁻¹, and where such bonds swing, as in a molecular ion, this method can overstate four-phonon scattering. Hydrogen's zero-point motion is large, and its effect on the force constants is left out. In our test, r²SCAN gave LiH 1.5 times its measured conductivity, and NaH 3 times a pressed pellet's.", "A separate calculation of its harmonic spectrum, by frozen waves, found no imaginary mode at its own wavevectors.", "The remaining notes are on the crystal's structure and ground state.", "Its volume ends 10% smaller and its cell's b ends 10% shorter than in the measured structure from which it began. The calculation leaves out thermal and zero-point expansion.", "The magnetic order is undecided, since the lowest states are too close to rank with confidence.", "The gap depends on the order: in r²SCAN+rVV10 and on the same k-points, another state, with opposed spins and no net moment, has a gap that is 0.06 eV wider."]}, "run_times": {"this_property": ["Drawing of randomly displaced supercells: 5 s on 4 vCPUs (AMD EPYC).", "r²SCAN+rVV10 single point, 74 runs (spin-polarised): from 15 s (102 atoms, 2×2×2 k-mesh) to 75 s (170 atoms, 12 k-points) on 16 vCPUs (AMD EPYC), summing to 40 min.", "PBEsol+U single point, 2 runs (34 atoms, 36 k-points, spin-polarised): 16 to 18 s each on 4 vCPUs (AMD EPYC).", "PBEsol+U search for the lowest filling of the orbitals (34 atoms, 12 k-points, spin-polarised, light settings): 51 s on 4 vCPUs (AMD EPYC).", "PBEsol+U relaxation, 3 runs (34 atoms, spin-polarised): from 11 s (36 k-points, 2 steps) to 36 s (36 k-points, 18 steps) on 16 vCPUs (AMD EPYC), summing to 67 s.", "PBEsol+U single point with band energies, 3 runs (34 atoms, 112 k-points, spin-polarised): from 12 s (bands at 8 k-points) to 24 s (bands at 77 k-points) on 16 vCPUs (AMD EPYC), summing to 55 s.", "PBEsol+U DFPT permittivity and Born charges with their ground state (34 atoms, 40 k-points, further k-points of its own for the field's response, spin-polarised): 48 s on 16 vCPUs (AMD EPYC).", "phono3py and FourPhonon, phonon Boltzmann transport with three-phonon scattering and randomly sampled four-phonon processes, after a fit of force constants to given forces (34 atoms, 175 three-phonon q-points): 9.0 min on 16 vCPUs (AMD EPYC).", "Together these used 14 vCPU-hours."]}}